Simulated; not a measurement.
{"formula": "Cs3Sb2I6Cl3", "space_group": "P-3m1", "property": "electric field gradients and quadrupole couplings", "method": {"name": "r²SCAN+rVV10", "program": "dft", "known_error": "In our tests on 74 crystals, 83 quadrupole couplings of various elements lay typically 10% from the measured ones, and within 25% four times in five, though small ones can be far off."}, "notes": ["The gradients are for atoms at rest. Vzz is the tensor's principal value of largest size. A coupling is the size of eQVzz/h, for the isotope's tabulated quadrupole moment Q (Stone, IAEA, INDC(NDS)-0833, 2021). A site's number counts its element's sites in the structure's order.", "Spin–orbit coupling is left out, which can move the gradients at and beside Sb and I. In our tests it moved some heavy elements' by next to nothing, and Bi's in Bi₂Se₃ by over half.", "The remaining notes are on the crystal's structure and ground state.", "The gap of a halide in r²SCAN+rVV10 is typically 25 to 35% too narrow, by our tests.", "With spin–orbit coupling a gap in r²SCAN+rVV10 is usually too narrow, so it needn't be nearer the real one than the gap without."], "structure": {"cell": {"a": 8.158, "c": 9.815}, "sites": [["Cs", "1a", 0, 0, 0], ["Cs", "2d", "1/3", "2/3", 0.3024], ["Sb", "2d", "1/3", "2/3", 0.8351], ["I", "6i", 0.1655, 0.8345, 0.6712], ["Cl", "3e", 0.5, 0, 0]], "relaxed_in": "r²SCAN+rVV10", "starting_structure": "a calculated one, made by putting other elements into a structure from the Materials Project or the Crystallography Open Database and relaxing it with the learned potential PET-OMat"}, "values": {"sites": {"Cs1": {"Vzz_1e21_V_per_m2": -3.18, "asymmetry": 0.0, "isotope": "133Cs", "quadrupole_coupling_size_MHz": 0.263, "highest_NQR_line_MHz": 0.056}, "Cs2": {"Vzz_1e21_V_per_m2": 1.12, "asymmetry": 0.0, "isotope": "133Cs", "quadrupole_coupling_size_MHz": 0.093, "highest_NQR_line_MHz": 0.02}, "Sb": {"Vzz_1e21_V_per_m2": -4.59, "asymmetry": 0.0, "isotope": "121Sb", "quadrupole_coupling_size_MHz": 60.2, "highest_NQR_line_MHz": 18.1}, "I": {"Vzz_1e21_V_per_m2": 51.8, "asymmetry": 0.01, "isotope": "127I", "quadrupole_coupling_size_MHz": 861, "highest_NQR_line_MHz": 258}, "Cl": {"Vzz_1e21_V_per_m2": 12.0, "asymmetry": 0.03, "Vzz_axis": "towards a neighbouring Sb", "isotope": "35Cl", "quadrupole_coupling_size_MHz": 23.7, "highest_NQR_line_MHz": 11.9}}}, "ground_state": {"method": "r²SCAN+rVV10", "program": "dft", "energy_above_hull_meV_per_atom": 16, "magnetic_order": "none"}, "notes_on_the_results": {"notes": ["Among the atoms of Cl, Vzz lies along 3 different directions.", "By Löwdin's projections, Cl's p orbital along the axis of Vzz holds 1.68 electrons, and the two across it 1.91 each on average. These counts move charge from anions to cations, so they compare only between sites with like neighbours, and to about 0.03 electron. In our tests such counts followed large changes of a gradient, but not always those of about 10%."]}, "run_times": {"this_property": ["r²SCAN+rVV10 single point with electric field gradients (14 atoms, 100 k-points): 57 s on 4 vCPUs (Intel Xeon).", "r²SCAN+rVV10 single point (14 atoms, 100 k-points): 43 s on 4 vCPUs (Intel Xeon).", "Together these used 6.7 vCPU-minutes."]}}